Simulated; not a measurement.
{"formula": "Rh6Al5Si", "space_group": "Immm", "property": "optical response and colour of a metal", "method": {"name": "r²SCAN", "program": "dft", "known_error": "In our tests on 21 metals, its reflectance near 633 nm missed the measured one by 4 percentage points in the median, but by 19 to 28 in copper, TiN and AuAl₂, and in an earlier test by 38 in VN."}, "notes": ["The spectrum is that of independent particles, without local fields or spin–orbit coupling. The free electrons' damping isn't calculated, but taken as 0.1 eV. The transitions between bands are smeared by 0.1 eV, and their lifetimes, which would smooth peaks and dips, are left out.", "A reflectance is a flat surface's at normal incidence, and the colour is that of its mirror reflection in daylight. They and ε are means over polarisations. The film is free-standing and has that mean ε, and the sunlight is AM1.5G. The sphere is far smaller than the wavelength, and a value for a range is a mean over photon energy.", "The lowest plasmon is taken as the first energy at which ε₁ rises through zero with an ε₂ under 2, or under 5 if that zero is sharp. The strongest peak of energy loss can lie far higher. Over 8 eV ε₁ often grazes zero, so the plasmon can be many eV wide, and another zero could have counted. Its energy hasn't been tested against measurement."], "structure": {"cell": {"a": 4.127, "b": 6.17, "c": 12.373}, "sites": [["Rh", "4g", 0, 0.2603, 0], ["Rh", "8l", 0, 0.2448, 0.3362], ["Al", "2b", 0, 0.5, 0.5], ["Al", "4i", 0, 0, 0.1648], ["Al", "4j", 0.5, 0, 0.3292], ["Si", "2c", 0.5, 0.5, 0]], "relaxed_in": "r²SCAN", "starting_structure": "a calculated one from the Alexandria database"}, "values": {"unscreened_plasma_energy_of_free_electrons_eV": 5.12, "least_unscreened_plasma_energy_over_polarisations_eV": 4.27, "polarisation_of_plasmon_and_onset": "along b", "lowest_plasmon_eV": 20.34, "interband_onset_eV": null, "reflectance_percent": {"450 nm": 40, "550 nm": 43, "633 nm": 48, "650 nm": 49}, "permittivity_at_633_nm": {"ε1": 0.0, "ε2": 12}, "interband_ε2": {"0.5 eV": 24, "0.75 eV": 20, "1 eV": 19, "1.25 eV": 17, "1.5 eV": 15, "2 eV": 12, "3 eV": 11, "5 eV": 5.2}, "plasmonic_quality_−ε1/ε2_at_633_nm": 0.0, "colour_CIELAB": {"L*": 72, "a*": 4, "b*": 4, "C*": 5}, "sunlight_absorbed_by_an_opaque_piece_percent": 46, "daylight_through_a_10_nm_film_percent": 38, "width_of_hyperbolic_range_eV": 0.0, "absorption_of_a_small_sphere_in_water_um2_per_um3": {"400 to 700 nm": 18, "700 to 1350 nm": 7.1}, "mean_interband_ε2_from_800_to_2500_nm": 19}, "ground_state": {"method": "r²SCAN", "program": "dft", "energy_above_hull_meV_per_atom": 45, "magnetic_order": "none"}, "notes_on_the_results": {"notes": ["The free electrons' plasma energy is 5.12 eV (4.4 along a, 6.4 along b and 4.3 along c). The plasmon is given for light polarised along b, where the crystal conducts best. That polarisation's ε₁ first rises through zero at 2.69 eV, but with an ε₂ of 8.5 that is too damped to count as a plasmon. The lowest zero that is sharp, or has little loss, is the plasmon at 20.34 eV.", "For light polarised along b, the ε₂ of the transitions between bands is already over 1 at 0.3 eV, the lowest energy that is looked at, so no onset is given. A clear window, in which it stays under 1 just above the plasmon, is looked for only where the plasmon lies under 5 eV.", "At 633 nm, by axis, ε is 3.1 + 13i along a, −6.4 + 11i along b and 3.3 + 13i along c. Depending on the polarisation, it reflects 42% along a, 59% along b and 43% along c, a contrast of 16 points by the unrounded values.", "Between 0.5 and 5 eV, a small sphere of it in water absorbs with its most prominent peak at 4.76 eV, where its cross-section for each volume is 57 μm² per μm³ and ε is 0.65 + 5.7i. The sphere's plasmon needs ε₁ near −3.5 and a small ε₂.", "From 1.13 eV to 2.68 eV, ε₁ is negative for one polarisation and positive for another. But to count as hyperbolic it has to be larger in size than ε₂ in both, and no such range is 0.05 eV wide. Within that stretch it comes nearest at 2.25 eV, where ε is 4.4 + 11i along a, −3.4 + 8.8i along b and 4.3 + 11i along c."]}, "run_times": {"this_property": ["r²SCAN single point with independent-particle optics (12 atoms, 432 k-points, 143 bands, k·p interpolation between the k-points): 3.1 min on 4 vCPUs (AMD EPYC)."]}}